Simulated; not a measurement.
{"formula": "W2N", "space_group": "P6_3/mmc", "property": "dilute substitutional solute", "of": {"solute": "Al"}, "method": {"name": "r²SCAN supercell, relaxed in a fixed cell and corrected for its strain", "program": "dft", "known_error": "In pure non-magnetic metals, plain r²SCAN missed 22 measured heats of solution by 0.13 eV on average and up to 0.5, 32 changes of volume by 0.6 Å³ and up to 3.8, with transition metals' the worst, and 18 bindings with a vacancy by 0.07 eV and up to 0.2, and all three heats at saturation were 0.3 to 0.7 eV too high; no compound was checked."}, "notes": ["One atom of Al took the place of one of W or N in a supercell of 72 atoms that repeats every 9.9 Å, and the atoms were relaxed in the fixed cell. Each of two unlike sites was calculated.", "No site between the atoms was calculated. Each relaxation kept its starting symmetry, so a lower form with less would have been missed. Zero-point motion and the entropy of vibrations are left out.", "The values leave out spin–orbit coupling."], "values": {"replaces": "W", "heat_of_solution_from_its_element_eV": -0.14, "chemical_potential_of_the_replaced_atom_for_that_heat_from_its_element_eV": 0.0, "heat_of_solution_at_saturation_eV": 2.15, "change_of_volume_Å3_per_solute_atom": -1.8}, "structure": {"cell": {"a": 2.85, "c": 10.33}, "sites": [["W", "4f", "1/3", "2/3", 0.6118], ["N", "2c", "1/3", "2/3", 0.25]], "relaxed_in": "r²SCAN", "starting_structure": "a calculated one from the Alexandria database"}, "ground_state": {"method": "r²SCAN", "program": "dft", "energy_above_hull_meV_per_atom": 72, "magnetic_order": "none"}, "notes_on_the_results": {"notes": ["Its heat of solution on W is −0.14 eV, counted from fcc Al (space group Fm-3m), so dissolving it gives off heat. By these energies the host can't form from its gas at 1000 K and 1 bar, so that is in the growth that needs the least of it, with a chemical potential, counted from the element at 0 K, of 0.00 eV for W, in equilibrium with elemental W. It would be 5.55 eV on N. At saturation the heat on W is 2.15 eV, with chemical potentials, counted from the elements at 0 K, of −2.30 eV for Al and 0.00 eV for W, in equilibrium with elemental W and solid AlN from the Materials Project. The higher that is, the less dissolves. The host lies 72 meV per atom above its competing phases, which set the chemical potentials. Its own atoms' are on average that much higher, and one element's may be several times that, which would shift the heats.", "Relaxing moves the nearest atoms: 3 N by 0.02 Å outwards on average. By the cell's stress and the host's bulk modulus, each atom of Al would shrink the crystal by 1.8 Å³, or 15% of a mean atom's volume. No moment was put on the solute."]}, "run_times": {"this_property": ["Choice of a supercell: 2 s on 16 vCPUs (AMD EPYC).", "r²SCAN single point, 3 runs (6 atoms, 2,592 k-points): 10 to 12 s each on 4 vCPUs (AMD EPYC), summing to 33 s.", "r²SCAN single point, 4 runs (72 atoms): from 67 s (3×3×3 k-mesh, spin-polarised) to 2.8 min (6×6×6 k-mesh) on 16 vCPUs (AMD EPYC), summing to 7.2 min.", "r²SCAN relaxation in a fixed cell, 4 runs (72 atoms, 3×3×3 k-mesh): from 39 s (6 steps) to 64 s (7 steps) on 16 vCPUs (AMD EPYC), summing to 3.5 min.", "Together these used 2.9 vCPU-hours.", "Its runs, timed or not, include those on the perfect crystal, but not any shared ones behind its elements' energies and its competing phases."]}}